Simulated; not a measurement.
{"formula": "Na2Ta2SeS3", "space_group": "P3m1", "property": "spin–orbit splittings at the band edges", "method": {"name": "r²SCAN with spin–orbit coupling", "program": "dft", "known_error": "In our tests on 11 semiconductors with no atom heavier than tellurium, r²SCAN's split-off energies were typically 5% under the measured ones (in Carrier and Wei, arXiv:cond-mat/0403409), while its gaps are usually too narrow, and its spin splittings have had only one test against measurement (Sakano et al., arXiv:1205.3005)."}, "notes": ["The bands, and so the gap, were made self-consistent with spin–orbit coupling, with no atom moved.", "Coordinates of k are in the reciprocal axes of the conventional cell."], "structure": {"cell": {"a": 3.426, "c": 14.375}, "sites": [["Na", "1a", 0, 0, 0], ["Na", "1a", 0, 0, 0.4909], ["Ta", "1a", 0, 0, 0.2446], ["Ta", "1a", 0, 0, 0.735], ["Se", "1b", "1/3", "2/3", 0.8521], ["S", "1b", "1/3", "2/3", 0.6283], ["S", "1c", "2/3", "1/3", 0.1372], ["S", "1c", "2/3", "1/3", 0.3519]], "relaxed_in": "r²SCAN", "starting_structure": "a calculated one from the Open Quantum Materials Database"}, "values": {"r²SCAN_gap_without_the_coupling_eV": 0.73, "r²SCAN_gap_with_the_coupling_eV": 0.71, "valence_top_at": "Γ", "conduction_bottom_at": "near k = (0.15, 0.15, 0)", "valence_spin_splitting_meV": 0, "valence_spin_splitting_coefficient_α_eV_Å": "under 0.05", "conduction_spin_splitting_meV": 27}, "ground_state": {"method": "r²SCAN", "program": "dft", "energy_above_hull_meV_per_atom": 7, "magnetic_order": "none"}, "notes_on_the_results": {"notes": ["Without the coupling, neither edge is a threefold level that lies clear of the other bands, so no split-off energy is given.", "Spins at the valence edge: the band's two branches lie within 1 meV of each other. Near Γ they have no splitting that is linear in k, or one with a coefficient under 0.05 eV Å.", "Spins at the conduction edge: the band's two branches lie 27 meV apart. The edge is a valley away from the k-points at which time reversal makes them meet, so it has no linear coefficient.", "The remaining notes are on the crystal's structure and ground state.", "At its size, the gap in r²SCAN is typically 20 to 40% too narrow, by our tests, and can be under half the real one."]}, "run_times": {"this_property": ["r²SCAN+SOC single point with band energies (8 atoms, 144 k-points, with a search for the band edges over many further k-points): 10 s on 16 vCPUs (AMD EPYC)."]}}